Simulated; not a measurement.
{"formula": "Ag2GeTeO6", "space_group": "R3", "property": "infrared spectrum", "method": {"name": "r²SCAN, from the harmonic vibrations at Γ and the Born charges", "program": "dft", "known_error": "In our tests of r²SCAN on 200 measured infrared and Raman lines of 41 crystals, half of the frequencies were within 1.6% and nine in ten within 7%, soft ones worst, but no intensity was compared with a measurement."}, "notes": ["By symmetry, the optical modes are 9A + 9E, seen in both Raman and infrared spectra.", "Only a few kinds of bond are examined in naming a mode's motion, so it may also stretch others.", "The lines are at their harmonic, transverse frequencies. Stability away from Γ wasn't calculated. Intensities are areas, averaged over directions and for a mole of the formula as it's written. A relative one has the largest as 100. Brackets give the direction of the field that is absorbed. Only the main shares of the kinetic energy are given.", "The values leave out spin–orbit coupling.", "The remaining notes are on the crystal's structure and ground state.", "r²SCAN puts Cu's and Ag's filled d levels too high, so such a compound's gap is typically 0.8 to 1.5 eV too narrow, and can close."], "caution": "Some of these results are doubtful; see the notes after them.", "values": {"infrared_active_lines": 18, "strongest_line_cm-1": 514, "its_intensity_km_per_mol": 2211, "total_intensity_km_per_mol": 5639, "highest_polar_longitudinal_frequency_cm-1": 699, "lines": [{"frequency_cm-1": 79, "symmetry": "E (⊥ c)", "relative_intensity": 1, "raman_active": true, "kinetic_energy": "Ag 87%"}, {"frequency_cm-1": 82, "symmetry": "E (⊥ c)", "relative_intensity": 3, "raman_active": true, "kinetic_energy": "Ag 71%"}, {"frequency_cm-1": 91, "symmetry": "A (∥ c)", "relative_intensity": 0, "raman_active": true, "kinetic_energy": "Ag 98%"}, {"frequency_cm-1": 124, "symmetry": "A (∥ c)", "relative_intensity": 6, "raman_active": true, "kinetic_energy": "Ag 54%, O 25%"}, {"frequency_cm-1": 175, "symmetry": "A (∥ c)", "relative_intensity": 0, "raman_active": true, "kinetic_energy": "Ge 55%, Te 39%"}, {"frequency_cm-1": 225, "symmetry": "E (⊥ c)", "relative_intensity": 0, "raman_active": true, "kinetic_energy": "O 99%"}, {"frequency_cm-1": 301, "symmetry": "A (∥ c)", "relative_intensity": 0, "raman_active": true, "kinetic_energy": "O 88%"}, {"frequency_cm-1": 311, "symmetry": "A (∥ c)", "relative_intensity": 0, "raman_active": true, "kinetic_energy": "O 99%"}, {"frequency_cm-1": 312, "symmetry": "E (⊥ c)", "relative_intensity": 48, "raman_active": true, "kinetic_energy": "O 84%"}, {"frequency_cm-1": 339, "symmetry": "E (⊥ c)", "relative_intensity": 2, "raman_active": true, "kinetic_energy": "Ge 57%, Te 35%"}, {"frequency_cm-1": 433, "symmetry": "E (⊥ c)", "relative_intensity": 29, "raman_active": true, "kinetic_energy": "O 93%", "motion": "stretches Ge–O"}, {"frequency_cm-1": 514, "symmetry": "E (⊥ c)", "relative_intensity": 100, "raman_active": true, "kinetic_energy": "O 89%", "motion": "stretches Ge–O and Te–O"}, {"frequency_cm-1": 554, "symmetry": "A (∥ c)", "relative_intensity": 33, "raman_active": true, "kinetic_energy": "O 77%, Ge 16%", "motion": "stretches Ge–O"}, {"frequency_cm-1": 570, "symmetry": "E (⊥ c)", "relative_intensity": 2, "raman_active": true, "kinetic_energy": "O 100%", "motion": "stretches Te–O"}, {"frequency_cm-1": 636, "symmetry": "A (∥ c)", "relative_intensity": 20, "raman_active": true, "kinetic_energy": "O 90%", "motion": "stretches Te–O"}, {"frequency_cm-1": 651, "symmetry": "A (∥ c)", "relative_intensity": 3, "raman_active": true, "kinetic_energy": "O 97%", "motion": "stretches Ge–O"}, {"frequency_cm-1": 681, "symmetry": "E (⊥ c)", "relative_intensity": 6, "raman_active": true, "kinetic_energy": "O 96%", "motion": "stretches Te–O"}, {"frequency_cm-1": 682, "symmetry": "A (∥ c)", "relative_intensity": 0, "raman_active": true, "kinetic_energy": "O 100%", "motion": "stretches Te–O"}]}, "structure": {"cell": {"a": 5.115, "c": 17.043}, "sites": [["Ag", "3a", 0, 0, 0], ["Ag", "3a", 0, 0, 0.2862], ["Ge", "3a", 0, 0, 0.4788], ["Te", "3a", 0, 0, 0.8062], ["O", "9b", 0.0096, 0.3891, 0.0786], ["O", "9b", 0.0504, 0.7169, 0.5388]], "relaxed_in": "r²SCAN", "starting_structure": "a calculated one, made by putting other elements into a structure from the Materials Project or the Crystallography Open Database and relaxing it with the learned potential PET-OMat"}, "ground_state": {"method": "r²SCAN", "program": "dft", "energy_above_hull_meV_per_atom": 0, "magnetic_order": "none"}, "notes_on_the_results": {"notes": ["The Born charges, as means over directions and each element's atoms, are 1.44 for Ag, 3.88 for Ge, 4.80 for Te and −1.92 for O. A line's dipole needn't follow from the mean Born charges, since their principal values run from 2.79 to 4.42 for Ge and from −2.57 to −1.25 for O.", "The stiffness against its softest strain is too small, or too uncertain, to tell whether the structure is mechanically stable."]}, "run_times": {"this_property": ["r²SCAN DFPT Γ-point phonons, permittivity and Born charges with their ground state (10 atoms, 196 k-points, further k-points of its own for the field's response): 1.8 min on 4 vCPUs (AMD EPYC 9R45)."]}}